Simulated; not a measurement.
{"formula": "Sr2Nb2O7", "space_group": "Cmc2_1", "property": "point defect", "of": {"defect": "Sr vacancy", "site": ["Sr", "4a", 0, 0.0515, 0]}, "method": {"name": "r²SCAN supercell at one k-point, searched from several starting structures in PBEsol, corrected for its size, and set against HSE06's band edges", "program": "VASP 6.6.1, with our DFT code for the band edges and the permittivity, and pydefect 0.10.1 for the correction", "known_error": "This sort of defect wasn't checked systematically, but donors' levels deeper than 0.1 eV were 0.4 eV from measured ones on average, and anion vacancies' 0.6 eV; formation energies were 0.5 eV off for Schottky and Frenkel pairs, nearly all in halides, and a like calculation of neutral oxygen vacancies was 0.8 eV off."}, "notes": ["Only the nearest neighbours are listed, so longer bonds may be left out.", "The remaining notes are on the crystal's structure and ground state.", "In a wide-gap oxide of Ti, V, Nb, Ta, Mo or W, the gap in r²SCAN is typically 0 to 15% below the measured edge of absorption, by our tests."], "caution": "Some of these results are doubtful; see the notes after them.", "structure": {"cell": {"a": 3.961, "b": 26.878, "c": 5.736}, "sites": [["Sr", "4a", 0, 0.0515, 0], ["Sr", "4a", 0, 0.2078, 0.4339], ["Nb", "4a", 0, 0.3383, 0.4677], ["Nb", "4a", 0, 0.4418, 0.9989], ["O", "4a", 0, 0.0486, 0.5266], ["O", "4a", 0, 0.1508, 0.0029], ["O", "4a", 0, 0.2855, 0.6798], ["O", "4a", 0, 0.3001, 0.2057], ["O", "4a", 0, 0.3895, 0.7949], ["O", "4a", 0, 0.4073, 0.3028], ["O", "4a", 0, 0.4923, 0.7522]], "relaxed_in": "r²SCAN", "starting_structure": "a measured one from the Crystallography Open Database"}, "values": {"stable_charges": null, "transition_levels": null, "formation_energy_with_fermi_level_at_valence_band_top_eV": null, "formation_energy_with_fermi_level_in_mid_gap_eV": null}, "ground_state": {"method": "r²SCAN", "program": "our DFT code", "energy_above_hull_meV_per_atom": 0, "magnetic_order": "none"}, "notes_on_the_results": {"notes": ["Charges from +2 to −2 were calculated, in a supercell of 88 atoms whose images lie 9.8 Å apart. There, at one mean-value k-point, away from Γ, VASP relaxed 48 defect structures with PBEsol, and then, with r²SCAN, the best at each charge that the defect held. A relaxation stops, often at its first step in the second functional, once it is predicted to gain under 4 meV more in the first or 8 meV in the second, and that gain is counted. One that runs out of steps may have up to 50 meV left. The size correction (after Kumagai and Oba) uses a static permittivity of 33 to 78 by axis. Of two sites it is on the one that is lowest at a charge of −2, by 1.24 eV in PBEsol. Its other charges were started only there, and on another site its levels may differ.", "The band edges are HSE06's, by our DFT code, 4.2 eV apart. Aligned by the mean electrostatic potential, HSE06's valence-band top lies 0.72 eV below r²SCAN's, and its conduction-band bottom 0.29 eV above r²SCAN's, whose gap is 3.18 eV with the supercell's settings. Unless it is said below, a deep level stays put while those edges move, so its depth changes by that edge's shift.", "The defect's levels aren't settled, since the perfect crystal itself gains by the distortion that the defect sets off.", "What follows is what came out all the same, and none of it is settled. Started from the distortion around one of the defect's states, the perfect supercell falls by 0.29 eV in PBEsol, and each state's energy may hold a gain of that kind. As the Fermi level rises through the gap, the defect's charge goes from +2 to −2. (+2/−2) lies 0.99 eV above the valence-band top and 3.21 eV below the conduction-band bottom. It takes more than one electron at once (negative U), and there the charge +1 lies 0.06 eV higher, 0 lies 0.11 eV higher and −1 lies 0.13 eV higher with its hole self-trapped (and its self-interaction taken out).", "At a charge of −2, its 12 nearest O (at first 2.54 to 3.05 Å away) move by up to 0.4 Å outwards and 0.2 Å inwards. At a charge of +2, one O atom nearby moves 1.3 Å towards the site, and then has 1 Nb at 1.89 Å and 1 Sr at 2.60 Å, while 3 other O atoms move 0.7 to 1.0 Å, and 4 atoms have between them formed 2 O–O bonds of 1.49 Å.", "At a charge of 0 it can rearrange, but the best such structure that was found misses being stable by 0.11 eV where it comes nearest: one O atom nearby moves 1.0 Å, and then has 1 O at 1.50 Å, while 4 other O atoms move 0.5 to 0.8 Å.", "Formation energy, not settled: 1.20 eV with the Fermi level in mid-gap (1.44 eV at the valence-band top and −2.99 eV at the conduction-band bottom), under the conditions of growth that favour the defect most, with a chemical potential, counted from the element at 0 K, of −5.94 eV for Sr, in equilibrium with O₂ gas at 1000 K and 1 bar and solid SrNb₂O₆ from the Materials Project. Under the conditions that favour it least, it costs 3.20 eV more. Where the energy is below zero, the defect would form until it had moved the Fermi level.", "At a charge of +2 the defect can capture an electron from the conduction-band bottom, which frees 3.15 eV. Its luminescence isn't settled, since its levels aren't, so these numbers are only for information. The atoms then move, by 8.1 amu^½ Å in mass-weighted distance, and give 3.19 eV to phonons, which is more than that, so it gives off no light. Of that relaxation, 0.19 eV is the correction for the cell's size, mostly for the ions' polarisation beyond it. The motion and its forces are only those within the cell. By the forces that set off that motion, the phonons' mean energy is 15 meV, and so the Huang–Rhys factor is 207. The two states' parabolas cross 0.00 eV up, which is the classical barrier to capture without light. Any error in HSE06's gap passes into these energies. This capture is at the level (+2/+1), 1.05 eV above the valence-band top and 3.15 eV below the conduction-band bottom. That isn't among the levels above, since the state at a charge of +1 misses being stable by 0.06 eV where it comes nearest. In that state, with one unpaired electron and 83% of the atoms' spin on two O, one O atom nearby moves 1.1 Å towards the site, and then has 1 Nb at 1.88 Å and 1 Sr at 2.55 Å, while 4 other O atoms move 0.6 to 1.1 Å, and two O have formed a bond of 1.33 Å.", "At a charge of +2 at least one starting structure didn't settle, or rearranged the whole cell, and is left out. At a charge of 0 or above, the vacancy's holes can bond the anions around it in many ways. So further starting structures brought those anions together, or moved one towards the empty site. The most promising new structures, if any, were also relaxed in r²SCAN, and count where it finds them clearly lower. A still lower one isn't ruled out.", "Another form of this crystal is 1 meV per atom lower, so this one may be unstable to a distortion that this supercell can't hold."]}, "run_times": {"this_property": ["Our DFT code, r²SCAN single point (22 atoms, 40 k-points): 13 s on 4 vCPUs (AMD EPYC).", "Our DFT code, HSE06 single point with band energies (22 atoms, 36 k-points, bands at 1 k-point): 68 s on 16 vCPUs (AMD EPYC).", "Our DFT code, r²SCAN single point with band energies (22 atoms, 100 k-points, bands at 4 k-points): 31 s on 4 vCPUs (AMD EPYC).", "Our DFT code, r²SCAN DFPT Γ-point phonons, permittivity and Born charges with their ground state (22 atoms, 40 k-points, further k-points of its own for the field's response): 99 s on 16 vCPUs (Intel Xeon).", "Our DFT code, r²SCAN DFPT Γ-point phonons with their ground state (22 atoms, 189 k-points): 2.5 min on 16 vCPUs (AMD EPYC).", "pydefect, finite-size charge corrections, 44 runs: 2 to 9 s each on 4 vCPUs, summing to 2.2 min.", "Its runs, timed or not, include those on the perfect crystal, and any on an element, but not those behind its hull of competing phases."]}}